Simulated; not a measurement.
{"formula": "La2RhIrAs2O2", "space_group": "P-4m2", "property": "relaxed structure and formation energy", "method": {"name": "r²SCAN", "program": "dft", "known_error": "On compounds other than oxides and halides in our tests, it missed measured formation enthalpies by 0.06 eV per atom and volumes by 1.6% on average. Its competing phases and elements may have used any of our builds. Put on one zero, their energies agreed within 0.13 meV per atom in nine of ten, but about one magnetic run in fifty ended in another state."}, "notes": ["A learned potential took the relaxation's first steps, and DFT finished it. No distortion of lower symmetry was looked for, except any that an order of spins or orbitals brings, so the crystal may be unstable against one.", "The values with spin–orbit coupling rest on a further run, with no atom moved. All the others leave it out.", "The hull is built from a list of measured and predicted phases of these elements, in the same method. Most of those were relaxed by a learned potential and then loosely by DFT, which in a few left the potential's cell as it was.", "In our tests the cohesive energies of 22 transition metals missed by 0.4 eV per atom on average, and a compound carries its elements' errors in proportion.", "The states at the Fermi level are averaged over about 0.1 eV.", "A label such as O1 counts that element's sites, in the structure's order.", "Our list of phases has no other structure of this formula, so none was compared."], "values": {"formation_energy_eV_per_atom": -2.112, "energy_above_hull_meV_per_atom": 0, "cohesive_energy_eV_per_atom": 6.09, "band_gap_eV": 0.0, "states_at_fermi_level_per_eV_per_atom": 0.38, "unenhanced_sommerfeld_coefficient_mJ_per_K2_per_mol_of_atoms": 0.91, "density_g_per_cm3": 8.62, "volume_Å3_per_atom": 18.17, "magnetic_order": "none", "formation_energy_with_spin_orbit_eV_per_atom": -2.108, "band_gap_with_spin_orbit_eV": 0.0, "states_at_fermi_level_with_spin_orbit_per_eV_per_atom": 0.38, "dimensions_of_bonding": 3, "is_polar": false, "nearest_neighbours_Å": {"La–O": 2.38, "Ir–As": 2.46, "Rh–As": 2.46}, "neighbours": {"La": "4 O at 2.38 Å and 4 As at 3.39 Å", "Rh": "4 As at 2.46 Å and 4 Ir at 2.89 Å [RhAs₄ tetrahedron]", "Ir": "4 As at 2.46 Å and 4 Rh at 2.89 Å [IrAs₄ tetrahedron]", "As": "2 Rh at 2.46 Å, 2 Ir at 2.46 Å and 4 La at 3.39 Å", "O1": "4 La at 2.38 Å", "O2": "4 La at 2.38 Å"}, "shortest_distances_of_other_pairs_Å": {"La–Rh": 3.74, "La–Ir": 3.74, "La–La": 3.78}, "lowest_mixture_of_other_formulas": [{"formula": "LaIrAsO", "space_group": "P4/nmm", "share_of_atoms": 0.5, "formation_energy_eV_per_atom": -2.051, "structure_is_from": "Alexandria"}, {"formula": "LaRhAsO", "space_group": "P4/nmm", "share_of_atoms": 0.5, "formation_energy_eV_per_atom": -2.168, "structure_is_from": "Alexandria"}], "energy_above_that_mixture_meV_per_atom": -2}, "structure": {"cell": {"a": 4.091, "c": 8.684}, "sites": [["La", "2g", 0, 0.5, 0.36], ["Rh", "1a", 0, 0, 0], ["Ir", "1b", 0.5, 0.5, 0], ["As", "2g", 0, 0.5, 0.8435], ["O", "1c", 0.5, 0.5, 0.5], ["O", "1d", 0, 0, 0.5]], "relaxed_in": "r²SCAN", "before_relaxation": {"source": "a calculated one from the Open Quantum Materials Database", "space_group": "P-4m2", "cell": {"a": 4.112, "c": 8.602}, "sites": [["La", "2g", 0, 0.5, 0.3602], ["Rh", "1a", 0, 0, 0], ["Ir", "1b", 0.5, 0.5, 0], ["As", "2g", 0, 0.5, 0.8397], ["O", "1c", 0.5, 0.5, 0.5], ["O", "1d", 0, 0, 0.5]]}}, "notes_on_the_results": {"notes": ["Through its 4 As and 4 O, La shares faces with 4 La, edges with 4 La, 2 Rh and 2 Ir, and corners with 4 La, 4 Rh and 4 Ir. Through its 4 As, Rh shares edges with 4 La and 4 Ir, and corners with 8 La and 4 Rh (Rh–As–Rh 113°). Through its 4 As, Ir shares edges with 4 La and 4 Rh, and corners with 8 La and 4 Ir (Ir–As–Ir 113°).", "The formation energy is relative to double hcp La, fcc Rh, fcc Ir, black As (not its usual form) and O₂ molecules.", "No lower state came from starting with parallel or opposed spins."]}, "run_times": {"relaxation_and_ground_state": ["The learned potential PET-MAD, first guess at the structure, which DFT may not use (8 atoms): 10 s on 4 vCPUs (AMD EPYC).", "r²SCAN single point, 10 runs: from 10 s (8 atoms, 256 k-points, light settings) to 42 s (16 atoms, 128 k-points, spin-polarised, light settings) on 4 vCPUs (AMD EPYC), summing to 3.7 min.", "r²SCAN single point (16 atoms, 128 k-points, spin-polarised, light settings): 17 s on 16 vCPUs (AMD EPYC).", "r²SCAN relaxation (8 atoms, 294 k-points, 6 steps): 29 s on 4 vCPUs (AMD EPYC).", "r²SCAN single point with band energies (8 atoms, 294 k-points, bands at 160 k-points): 24 s on 4 vCPUs (AMD EPYC).", "r²SCAN single point with density of states (8 atoms, 128 k-points, 1,024-point k-mesh for the density of states): 17 s on 4 vCPUs (AMD EPYC).", "r²SCAN+SOC single point with density of states (8 atoms, 128 k-points, 1,024-point k-mesh for the density of states): 25 s on 16 vCPUs (AMD EPYC).", "Together these used 31 vCPU-minutes."]}}